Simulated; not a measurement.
{"formula": "Ba2InIrO6", "space_group": "C2/m", "property": "orbital make-up of the electronic states", "method": {"name": "r²SCAN, with Löwdin's projections of the states", "program": "our DFT code", "known_error": "In our tests on 61 crystals, our DFT code and VASP agreed within 0.05 eV on a centre and 1 point on a share nine times in ten, but another choice of orbitals often changes a share by 10 to 60% of itself, and typically moves a centre by 0.1 eV, or by 0.3 for an early metal's d and 0.7 for a metal's p."}, "notes": ["Our DFT code projects the states on free atoms' orbitals, made orthogonal by Löwdin's method, and our own script averages over energy, so counts and shares are approximate.", "A shell's centre is the mean energy of the middle 80% of its filled states, over all its element's atoms, and its marks are the means around their 10% and 90% points. Its count includes its share of the bonds, so a formally empty shell has one too.", "What a shell has below the lowest energy that is counted, as in the 2s bands of N, O and F, is left out, so its count can be short.", "Energies are from the valence-band top, and states are counted down to −12 eV, or −17 for Ba 5p and In 5s. A shell may have gaps between its marks, so its centre is a mean and needn't be a level. Weight in a distant band can pull a mark far out, and the centre too.", "The shares of the highest filled and the lowest empty state are means over any states that are degenerate with them. Those within 0.3 eV can differ, since a flatter band nearby can outweigh that state.", "The rest of the states lies in shells that aren't named, such as most elements' outer s, or in no orbital, as between the atoms. Most metals' empty p shells aren't projected on, so their neighbours' counts and shares take in part of that weight.", "The empty d shell of Ba is projected on for the shares, and not for the counts.", "The d shell of Ba is wide enough to take in part of the neighbours' states, so its weight in the filled states can be too high.", "These states are calculated without spin–orbit coupling, which would split Ba 5p, In 5p and Ir 5d, and could mix or swap the make-up of the band edges.", "The remaining notes are on the crystal's structure and ground state.", "A real form can lie above another if it is made at high pressure or temperature. DFT can also misrank two forms, as r²SCAN puts rutile above anatase, and hcp Co above bcc.", "With spin–orbit coupling a gap in r²SCAN is usually too narrow, so it needn't be nearer the real one than the gap without.", "The magnetic orders were compared without spin–orbit coupling, which is strong on Ir, and can change which is lowest.", "r²SCAN can choose the wrong magnetic order, or give one to a crystal that really has none."], "caution": "The crystal's structure or ground state is in some doubt; see the notes after the results.", "values": {"filled_shells": {"Ba 5p": {"electrons_per_atom": 5.9, "centre_eV": -11.98, "lower_mark_eV": -12.3, "upper_mark_eV": -11.0}, "In 5s": {"electrons_per_atom": 0.5, "centre_eV": -6.72, "lower_mark_eV": -7.9, "upper_mark_eV": -2.5}, "In 5p": {"electrons_per_atom": 0.7, "centre_eV": -4.83, "lower_mark_eV": -7.1, "upper_mark_eV": -2.1}, "Ir 5d": {"electrons_per_atom": 6.3, "centre_eV": -4.53, "lower_mark_eV": -6.8, "upper_mark_eV": -0.4}, "O 2p": {"electrons_per_atom": 5.0, "centre_eV": -3.43, "lower_mark_eV": -6.4, "upper_mark_eV": -1.6}}, "shares_within_0.3_eV_of_the_valence_band_top_percent": {"Ir 5d": 53, "O 2p": 37, "Ba 5d": 4, "In 5s": 1, "In 5p": 1, "the rest": 3}, "shares_within_0.3_eV_of_the_conduction_band_bottom_percent": {"Ir 5d": 54, "O 2p": 38, "Ba 5d": 3, "In 5p": 1, "the rest": 3}, "shares_of_the_highest_filled_state_percent": {"Ir 5d": 53, "O 2p": 40, "Ba 5d": 5, "In 5p": 1, "the rest": 2}, "shares_of_the_lowest_empty_state_percent": {"Ir 5d": 58, "O 2p": 32, "Ba 5d": 5, "the rest": 4}, "other_spins_edge_below_the_valence_band_top_eV": 0.33, "other_spins_edge_above_the_conduction_band_bottom_eV": 1.81, "top_and_bottom_have_opposite_spins": false}, "structure": {"cell": {"a": 10.168, "b": 5.855, "c": 14.577, "beta": 90.35}, "sites": [["Ba", "4i", 0.0037, 0, 0.758], ["Ba", "4i", 0.3327, 0, 0.9085], ["Ba", "4i", 0.3412, 0, 0.5999], ["In", "2a", 0, 0, 0], ["In", "4i", 0.325, 0, 0.3513], ["Ir", "2c", 0, 0, 0.5], ["Ir", "4i", 0.3354, 0, 0.1587], ["O", "4i", 0.1304, 0, 0.3994], ["O", "4i", 0.1779, 0, 0.0791], ["O", "4i", 0.4843, 0, 0.2492], ["O", "8j", 0.0796, 0.2578, 0.9131], ["O", "8j", 0.1021, 0.2384, 0.5626], ["O", "8j", 0.2435, 0.2682, 0.7597]], "relaxed_in": "r²SCAN", "starting_structure": "a measured one from the Crystallography Open Database"}, "ground_state": {"method": "r²SCAN", "program": "our DFT code", "energy_above_hull_meV_per_atom": 16, "magnetic_order": "ferromagnetic"}, "notes_on_the_results": {"notes": ["The highest energy at which Ba 5p holds most of the states is −11.56 eV, and the next band begins 3.45 eV above that.", "The remaining notes are on the crystal's structure and ground state.", "The crystal's relaxation began in space group P-3m1 with 30 atoms in the primitive cell, and didn't keep that symmetry.", "The crystal lies 16 meV per atom above another structure of this formula, one from Alexandria in space group Fm-3m.", "Without a U, the gap in r²SCAN of a compound with moments on an open d shell can be several times too narrow.", "By the formula's charges, its Ir has four 5d electrons, and in an octahedron spin–orbit coupling usually leaves such an ion with no moment (J = 0). So the real crystal may well have no moments on Ir, and no order of them. In our tests K₂OsBr₆ and Ba₂YIrO₆ kept their moments even with the coupling, though both are really non-magnetic (Warzanowski et al., doi:10.1103/PhysRevB.108.125120, 2023; and Hammerath et al., arXiv:1707.06027, 2017)."]}, "run_times": {"this_property": ["Our DFT code, r²SCAN single point with density of states, 2 runs (60 atoms, 75 k-points, 600-point k-mesh for the density of states, spin-polarised): 17 to 22 min each on 16 vCPUs (AMD EPYC).", "Of these, the runs added for the analysis of the shells (methods run: r²SCAN) used 5.8 vCPU-hours.", "Of these, the runs added for the analysis of the band edges (methods run: r²SCAN) used 4.6 vCPU-hours.", "A calculation may also rest on runs that weren't added for it."]}}